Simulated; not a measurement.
{"formula": "Ag2SiF6", "space_group": "C2/m", "property": "electric field gradients and quadrupole couplings", "method": {"name": "r²SCAN", "program": "dft", "known_error": "In our tests on 74 crystals, 83 quadrupole couplings of various elements lay typically 10% from the measured ones, and within 25% four times in five, though small ones can be far off."}, "notes": ["The gradients are for atoms at rest. Vzz is the tensor's principal value of largest size. A site's number counts its element's sites in the structure's order.", "The remaining notes are on the crystal's structure and ground state.", "r²SCAN puts Cu's and Ag's filled d levels too high, so such a compound's gap is typically 1 to 2 eV too narrow, and can close."], "caution": "Some of these results are doubtful; see the notes after them.", "values": {"sites": {"Ag": {"Vzz_1e21_V_per_m2": 3.62, "asymmetry": 0.97}, "Si": {"Vzz_1e21_V_per_m2": 0.092, "asymmetry": 0.96}, "F1": {"Vzz_1e21_V_per_m2": 10.0, "asymmetry": 0.07}, "F2": {"Vzz_1e21_V_per_m2": 9.97, "asymmetry": 0.23}}}, "structure": {"cell": {"a": 9.437, "b": 5.348, "c": 5.894, "beta": 128.36}, "sites": [["Ag", "4i", 0.222, 0, 0.7162], ["Si", "2a", 0, 0, 0], ["F", "4i", 0.219, 0, 0.3042], ["F", "8j", 0.048, 0.2238, 0.8531]], "relaxed_in": "r²SCAN", "starting_structure": "a calculated one from the Alexandria database"}, "ground_state": {"method": "r²SCAN", "program": "dft", "energy_above_hull_meV_per_atom": 0, "magnetic_order": "none"}, "notes_on_the_results": {"notes": ["By Löwdin's projections, Ag's d orbitals hold 9.98 electrons, and dxy + dx²−y² − (dxz + dyz)/2 − dz² is +0.01, with z along the axis of Vzz. These counts move charge from anions to cations, so they compare only between sites with like neighbours, and to about 0.03 electron. A positive imbalance makes Vzz more positive, but uneven p orbitals, which aren't counted, often outweigh it.", "Where the asymmetry is near 1, Vzz's sign and axis say little.", "The remaining notes are on the crystal's structure and ground state.", "The crystal's relaxation began in space group P2_1/c with 18 atoms in the primitive cell, and ended within 0.03 Å of the higher symmetry of space group C2/m."]}, "run_times": {"this_property": ["r²SCAN single point with electric field gradients (9 atoms, 320 k-points): 12 s on 4 vCPUs (AMD EPYC).", "r²SCAN single point (9 atoms, 320 k-points): 29 s on 4 vCPUs (Intel Xeon).", "Together these used 2.7 vCPU-minutes."]}}